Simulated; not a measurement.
{"formula": "Ag2InGeS4", "space_group": "I-4", "property": "relaxed structure and formation energy", "method": {"name": "r²SCAN", "program": "dft", "known_error": "On compounds other than oxides and halides in our tests, it missed measured formation enthalpies by 0.06 eV per atom and volumes by 1.6% on average. Its competing phases and elements may have used any of our builds. Put on one zero, their energies agreed within 0.13 meV per atom in nine of ten, but about one magnetic run in fifty ended in another state."}, "notes": ["A learned potential took the relaxation's first steps, and DFT finished it. No distortion of lower symmetry was looked for, except any that an order of spins or orbitals brings, so the crystal may be unstable against one.", "The hull is built from a list of measured and predicted phases of these elements, in the same method. Most of those were relaxed by a learned potential and then loosely by DFT, which in a few left the potential's cell as it was.", "In our tests the cohesive energies of 22 transition metals missed by 0.4 eV per atom on average, and a compound carries its elements' errors in proportion.", "The states at the Fermi level are averaged over about 0.1 eV.", "A label such as Ag1 counts that element's sites, in the structure's order.", "Our list of phases has no other structure of this formula, so none was compared."], "values": {"formation_energy_eV_per_atom": -0.335, "energy_above_hull_meV_per_atom": 108, "cohesive_energy_eV_per_atom": 3.31, "band_gap_eV": 0.0, "states_at_fermi_level_per_eV_per_atom": 0.42, "unenhanced_sommerfeld_coefficient_mJ_per_K2_per_mol_of_atoms": 0.98, "density_g_per_cm3": 4.59, "volume_Å3_per_atom": 24.02, "magnetic_order": "none", "dimensions_of_bonding": 3, "is_polar": false, "nearest_neighbours_Å": {"Ge–S": 2.4, "In–S": 2.49, "Ag–S": 2.55}, "neighbours": {"Ag1": "4 S at 2.56 Å [AgS₄ tetrahedron]", "Ag2": "4 S at 2.55 Å [AgS₄ tetrahedron, angles 107 to 116°]", "In": "4 S at 2.49 Å [InS₄ tetrahedron]", "Ge": "4 S at 2.40 Å [GeS₄ tetrahedron]", "S": "1 Ge at 2.40 Å, 1 In at 2.49 Å and 2 Ag at 2.55 and 2.56 Å"}, "lowest_mixture_of_other_formulas": [{"formula": "AgInGeS4", "space_group": "I-4", "share_of_atoms": 0.875, "formation_energy_eV_per_atom": -0.506, "structure_is_from": "Alexandria"}, {"formula": "Ag", "share_of_atoms": 0.125}], "energy_above_that_mixture_meV_per_atom": 108}, "structure": {"cell": {"a": 5.846, "c": 11.248}, "sites": [["Ag", "2a", 0, 0, 0], ["Ag", "2c", 0, 0.5, 0.25], ["In", "2b", 0, 0, 0.5], ["Ge", "2d", 0, 0.5, 0.75], ["S", "8g", 0.2339, 0.2564, 0.6289]], "relaxed_in": "r²SCAN", "before_relaxation": {"source": "a calculated one from the Alexandria database", "space_group": "I-4", "cell": {"a": 5.884, "c": 11.398}, "sites": [["Ag", "2a", 0, 0, 0], ["Ag", "2c", 0, 0.5, 0.25], ["In", "2b", 0, 0, 0.5], ["Ge", "2d", 0, 0.5, 0.75], ["S", "8g", 0.235, 0.2566, 0.6288]]}}, "notes_on_the_results": {"notes": ["Through its 4 S, each Ag shares corners with 4 Ag (Ag–S–Ag 105°), 4 In and 4 Ge. Through its 4 S, In shares corners with 8 Ag and 4 Ge. Through its 4 S, Ge shares corners with 8 Ag and 4 In.", "The formation energy is relative to fcc Ag, tetragonal In, diamond Ge and orthorhombic S₈.", "No lower state came from starting with parallel or opposed spins. The relaxation ended with a net 0.23 μB in its cell of 8 atoms, which counts as only a trace, so the final run had no spin."]}, "run_times": {"relaxation_and_ground_state": ["The learned potential PET-MAD, first guess at the structure, which DFT may not use (8 atoms): 13 s on 4 vCPUs (AMD EPYC).", "r²SCAN single point, 7 runs (8 atoms): from 12 s (200 k-points, light settings) to 25 s (432 k-points) on 4 vCPUs (AMD EPYC), summing to 2.0 min.", "r²SCAN single point, 2 runs (16 atoms, spin-polarised, light settings): 18 s (100 k-points) and 21 s (108 k-points) on 16 vCPUs (AMD EPYC).", "r²SCAN relaxation, 2 runs (8 atoms, 200 k-points, spin-polarised, 4 steps): 14 s each on 16 vCPUs (AMD EPYC).", "r²SCAN single point with band energies (8 atoms, 245 k-points, bands at 150 k-points): 14 s on 16 vCPUs (AMD EPYC).", "Together these used 31 vCPU-minutes."]}}